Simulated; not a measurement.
{"formula": "Sr2Zn2O2TeS", "space_group": "P3m1", "property": "Pockels effect", "method": {"name": "r²SCAN perturbation theory for χ⁽²⁾, the Raman tensors, the Born charges and the vibrations at Γ, in a clamped cell at 0 K and at low optical frequency", "program": "The DFT code, with our own scripts for combining those by Veithen, Gonze and Ghosez's formula", "known_error": "In our tests on three crystals whose gaps in r²SCAN are under 1.5 eV, CdSe's r was 0.9 times the measured one, GaAs's 1.4 times, and CuCl's had the wrong sign."}, "notes": ["r is in Voigt's notation, with x along a and z along c. Symmetry gives the entries that aren't listed, and all change sign in the inverted crystal.", "Each largest value is over all polarisations of the light and directions of the field. The field's sense, which isn't given, is the one that makes r positive, and its parts' signs follow that.", "A field E changes the refractive index n by −n³rE/2.", "A direction in square brackets is a lattice vector's.", "r²SCAN can make the gap of an oxide of Zn far too narrow and the electrons' response too large, as in our tests it made ZnO's d₃₃ three times what Zu et al. (arXiv:2304.14532) measured.", "The values leave out spin–orbit coupling.", "The remaining notes are on the crystal's structure and ground state.", "The gap of an oxide of Zn, Cd, In or tetravalent Sn in r²SCAN is often half the real one.", "With spin–orbit coupling a gap in r²SCAN is usually too narrow, so it needn't be nearer the real one than the gap without."], "values": {"largest_r_pm_per_V": 2.39, "largest_n3r_pm_per_V": 21.0, "largest_n3r_over_the_permittivity_along_the_field_pm_per_V": 2.16, "of_the_largest_r": {"light_polarised": "along c", "field": "along c", "electrons_part_pm_per_V": 0.96, "ions_part_pm_per_V": 1.43, "clamped_permittivity_along_the_field": 9.66, "vibrations_that_give_most": [{"frequency_cm-1": 122, "part_pm_per_V": 1.32, "kinetic_energy": "66% on Sr and 29% on Te"}, {"frequency_cm-1": 152, "part_pm_per_V": 0.45, "kinetic_energy": "51% on Sr, 24% on S and 21% on Zn"}, {"frequency_cm-1": 533, "part_pm_per_V": -0.39, "kinetic_energy": "86% on O and 13% on Zn"}]}, "of_the_largest_n3r": {"light_polarised": "along [101]", "field": "at θ = 17° from z and φ = 0° from x", "refractive_index": 2.08, "r_pm_per_V": 2.33, "electrons_part_pm_per_V": 0.95, "ions_part_pm_per_V": 1.37, "vibrations_that_give_most": [{"frequency_cm-1": 122, "part_pm_per_V": 1.2, "kinetic_energy": "66% on Sr and 29% on Te"}, {"frequency_cm-1": 152, "part_pm_per_V": 0.39, "kinetic_energy": "51% on Sr, 24% on S and 21% on Zn"}]}, "r_pm_per_V": {"r33": -2.39, "r51": -1.09, "r13": -0.83, "r22": 0.03}, "electrons_parts_pm_per_V": {"r33": -0.96, "r51": -0.51, "r13": -0.4, "r22": -0.37}, "ions_parts_pm_per_V": {"r33": -1.43, "r51": -0.58, "r13": -0.42, "r22": 0.39}, "refractive_indices_for_light_polarised": {"across c": 2.316, "along c": 2.057}}, "structure": {"cell": {"a": 4.063, "c": 11.906}, "sites": [["Sr", "1a", 0, 0, 0], ["Sr", "1b", "1/3", "2/3", 0.4688], ["Zn", "1c", "2/3", "1/3", 0.2556], ["Zn", "1c", "2/3", "1/3", 0.7865], ["O", "1c", "2/3", "1/3", 0.4139], ["O", "1c", "2/3", "1/3", 0.9453], ["Te", "1a", 0, 0, 0.6895], ["S", "1b", "1/3", "2/3", 0.1912]], "relaxed_in": "r²SCAN", "starting_structure": "a calculated one from the Open Quantum Materials Database"}, "ground_state": {"method": "r²SCAN", "program": "dft", "energy_above_hull_meV_per_atom": 26, "magnetic_order": "none"}, "notes_on_the_results": {"notes": ["The electrons' response keeps r²SCAN's own gap, which is about 1.1 eV on its k-mesh, though a mesh can miss the band edges. The cell is clamped, as above its acoustic resonances, so the part that a piezoelectric strain adds is left out.", "The ratio of n³r to the clamped permittivity along the field is largest for about the same light and field as r."]}, "run_times": {"this_property": ["r²SCAN DFPT Raman tensors and χ⁽²⁾ with their ground state (8 atoms, 72 k-points, 576-point k-mesh for the density and further k-points of its own for the field's response): 4.7 min on 16 vCPUs (AMD EPYC).", "r²SCAN DFPT Γ-point phonons, permittivity and Born charges with their ground state (8 atoms, 144 k-points, 576-point k-mesh for the density and further k-points of its own for the field's response): 48 s on 16 vCPUs (AMD EPYC).", "Together these used 88 vCPU-minutes."]}}